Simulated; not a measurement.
{"formula": "Pd3Bi2P", "space_group": "Cmcm", "property": "relaxed structure and formation energy", "method": {"name": "r²SCAN", "program": "dft", "known_error": "On compounds other than oxides and halides in our tests, it missed measured formation enthalpies by 0.06 eV per atom and volumes by 1.6% on average. Its competing phases and elements may have used any of our builds. Put on one zero, their energies agreed within 0.13 meV per atom in nine of ten, but about one magnetic run in fifty ended in another state."}, "notes": ["A learned potential took the relaxation's first steps, and DFT finished it. No distortion of lower symmetry was looked for, except any that an order of spins or orbitals brings, so the crystal may be unstable against one.", "The values with spin–orbit coupling rest on a further run, with no atom moved. All the others leave it out. In our tests on four compounds of Pb, formation energies lay 0.12 eV per atom below measured enthalpies on average without the coupling, and 0.03 below with it.", "The hull is built from a list of measured and predicted phases of these elements, in the same method. Most of those were relaxed by a learned potential and then loosely by DFT, which in a few left the potential's cell as it was.", "In our tests the cohesive energies of 22 transition metals missed by 0.4 eV per atom on average, and a compound carries its elements' errors in proportion.", "Without spin–orbit coupling, which lowers free atoms of Tl, Pb, Bi and Po, the cohesive energy is too high.", "The states at the Fermi level are averaged over about 0.1 eV.", "A label such as Pd1 counts that element's sites, in the structure's order.", "Our list of phases has no other structure of this formula, so none was compared."], "structure": {"cell": {"a": 11.392, "b": 7.909, "c": 5.577}, "sites": [["Pd", "4c", 0, 0.0599, 0.25], ["Pd", "8e", 0.3725, 0, 0], ["Bi", "8g", 0.1757, 0.8283, 0.25], ["P", "4c", 0, 0.3463, 0.25]], "relaxed_in": "r²SCAN", "before_relaxation": {"source": "a calculated one from the Alexandria database", "space_group": "C2/c", "cell": {"a": 11.386, "b": 8.04, "c": 5.596, "beta": 91.41}, "sites": [["Pd", "4e", 0, 0.064, 0.25], ["Pd", "8f", 0.1284, 0.4959, 0.0027], ["Bi", "8f", 0.1741, 0.1708, 0.7405], ["P", "4e", 0, 0.3474, 0.25]]}}, "values": {"formation_energy_eV_per_atom": -0.265, "energy_above_hull_meV_per_atom": 102, "cohesive_energy_eV_per_atom": 3.64, "band_gap_eV": 0.0, "states_at_fermi_level_per_eV_per_atom": 0.54, "unenhanced_sommerfeld_coefficient_mJ_per_K2_per_mol_of_atoms": 1.28, "density_g_per_cm3": 10.15, "volume_Å3_per_atom": 20.94, "magnetic_order": "none", "formation_energy_with_spin_orbit_eV_per_atom": -0.239, "band_gap_with_spin_orbit_eV": 0.0, "states_at_fermi_level_with_spin_orbit_per_eV_per_atom": 0.48, "dimensions_of_bonding": 3, "is_polar": false, "nearest_neighbours_Å": {"Pd–P": 2.26, "Pd–Bi": 2.71}, "neighbours": {"Pd1": "1 P at 2.26 Å, 2 Bi at 2.71 Å and 2 Pd at 2.95 Å", "Pd2": "2 P at 2.35 Å (104° apart), 3 Pd (2 at 2.79 and 1 at 2.91 Å) and 4 Bi (2 at 2.97 and 2 at 3.00 Å)", "Bi": "5 Pd (1 at 2.71, 2 at 2.97 and 2 at 3.00 Å)", "P": "5 Pd (1 at 2.26 and 4 at 2.35 Å) [distorted PPd₅ square pyramid]"}, "shortest_distances_of_other_pairs_Å": {"Bi–Bi": 3.49}, "lowest_mixture_of_other_formulas": [{"formula": "PdBi", "space_group": "P6_3/mmc", "share_of_atoms": 0.667, "formation_energy_eV_per_atom": -0.298, "structure_is_from": "the Materials Project"}, {"formula": "PdP2", "space_group": "C2/c", "share_of_atoms": 0.2, "formation_energy_eV_per_atom": -0.497, "structure_is_from": "the Materials Project"}, {"formula": "Pd3P", "space_group": "Pnma", "share_of_atoms": 0.133, "formation_energy_eV_per_atom": -0.509, "structure_is_from": "the Materials Project"}], "energy_above_that_mixture_meV_per_atom": 102}, "notes_on_the_results": {"notes": ["The crystal's relaxation began in space group C2/c with 12 atoms in the primitive cell, and ended within 0.03 Å of the higher symmetry of space group Cmcm.", "The formation energy is relative to fcc Pd (ferromagnetic in r²SCAN, unlike the real metal; the moments lower that metal by about 10 meV per Pd atom), rhombohedral Bi and black P (measured enthalpies usually start from red P or else from white P, which lies higher).", "No lower state came from starting with parallel spins."]}, "run_times": {"relaxation_and_ground_state": ["The learned potential PET-MAD, first guess at the structure, which DFT may not use (12 atoms): 10 s on 4 vCPUs (Intel Xeon).", "r²SCAN single point, 2 runs (12 atoms): 23 s (32 k-points, spin-polarised) and 23 s (120 k-points, light settings) on 4 vCPUs (Intel Xeon).", "r²SCAN single point, 2 runs (12 atoms, 120 k-points, spin-polarised, light settings): 10 to 11 s each on 16 vCPUs (Intel Xeon).", "r²SCAN relaxation, 2 runs (12 atoms): 18 s (180 k-points, 7 steps) and 49 s (384 k-points, 5 steps) on 16 vCPUs (Intel Xeon).", "r²SCAN single point with band energies (12 atoms, 192 k-points, bands at 251 k-points): 34 s on 16 vCPUs (Intel Xeon).", "r²SCAN single point with density of states (12 atoms, 90 k-points, 720-point k-mesh for the density of states): 22 s on 16 vCPUs (Intel Xeon).", "r²SCAN+SOC single point with density of states (12 atoms, 90 k-points, 720-point k-mesh for the density of states): 98 s on 16 vCPUs (Intel Xeon).", "Together these used 68 vCPU-minutes."]}}